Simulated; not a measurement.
{"formula": "Li2(UO2)3(P2O7)2", "space_group": "P-1", "property": "orbital make-up of the electronic states", "method": {"name": "r²SCAN, with Löwdin's projections of the states", "program": "our DFT code", "known_error": "In our tests on 61 crystals, our DFT code and VASP agreed within 0.05 eV on a centre and 1 point on a share nine times in ten, but another choice of orbitals often changes a share by 10 to 60% of itself, and typically moves a centre by 0.1 eV, or by 0.3 for an early metal's d and 0.7 for a metal's p."}, "notes": ["Our DFT code projects the states on free atoms' orbitals, made orthogonal by Löwdin's method, and our own script averages over energy, so counts and shares are approximate.", "A shell's centre is the mean energy of the middle 80% of its filled states, over all its element's atoms, and its marks are the means around their 10% and 90% points. Its count includes its share of the bonds, so a formally empty shell has one too.", "What a shell has below the lowest energy that is counted, as in the 2s bands of N, O and F, is left out, so its count can be short.", "Energies are from the valence-band top, and states are counted down to −12 eV. A shell may have gaps between its marks, so its centre is a mean and needn't be a level. Weight in a distant band can pull a mark far out, and the centre too.", "In reality the 5f states of U are much changed by spin–orbit coupling and by correlation, which are left out, so their figures are only a rough guide.", "The shares of the highest filled and the lowest empty state are means over any states that are degenerate with them. Those within 0.3 eV can differ, since a flatter band nearby can outweigh that state.", "The rest of the states lies in shells that aren't named, such as most elements' outer s, or in no orbital, as between the atoms. Most metals' empty p shells aren't projected on, so their neighbours' counts and shares take in part of that weight.", "The d shell of U is wide enough to take in part of the neighbours' states, so its weight in the filled states can be too high.", "The remaining notes are on the crystal's structure and ground state.", "Where empty 5f levels set the gap, that in r²SCAN can be far narrower than a hybrid functional's, and we haven't tested it against measurement.", "With spin–orbit coupling a gap in r²SCAN is usually too narrow, so it needn't be nearer the real one than the gap without."], "structure": {"cell": {"a": 5.339, "b": 6.741, "c": 12.587, "alpha": 95.19, "beta": 99.17, "gamma": 110.84}, "sites": [["Li", "2i", 0.3853, 0.4304, 0.1888], ["U", "1a", 0, 0, 0], ["U", "2i", 0.1165, 0.6549, 0.3689], ["P", "2i", 0.0087, 0.1692, 0.3567], ["P", "2i", 0.4792, 0.0776, 0.8142], ["O", "2i", 0.0145, 0.3112, 0.4598], ["O", "2i", 0.0623, 0.2754, 0.0468], ["O", "2i", 0.1125, 0.992, 0.3726], ["O", "2i", 0.1537, 0.3271, 0.2869], ["O", "2i", 0.2266, 0.4509, 0.7104], ["O", "2i", 0.2831, 0.1201, 0.8795], ["O", "2i", 0.3094, 0.9365, 0.6991], ["O", "2i", 0.3194, 0.7176, 0.2122], ["O", "2i", 0.3769, 0.0586, 0.1324], ["O", "2i", 0.4534, 0.7471, 0.445]], "relaxed_in": "r²SCAN", "starting_structure": "a calculated one from the Materials Project"}, "values": {"filled_shells": {"U 6d": {"electrons_per_atom": 1.7, "centre_eV": -3.23, "lower_mark_eV": -5.9, "upper_mark_eV": -1.8}, "U 5f": {"electrons_per_atom": 2.6, "centre_eV": -1.53, "lower_mark_eV": -3.7, "upper_mark_eV": -0.2}, "P 3p": {"electrons_per_atom": 1.1, "centre_eV": -5.17, "lower_mark_eV": -8.6, "upper_mark_eV": -2.4}, "O 2p": {"electrons_per_atom": 4.8, "centre_eV": -2.54, "lower_mark_eV": -6.0, "upper_mark_eV": -0.6}}, "shares_within_0.3_eV_of_the_valence_band_top_percent": {"O 2p": 70, "U 5f": 23, "the rest": 7}, "shares_within_0.3_eV_of_the_conduction_band_bottom_percent": {"U 5f": 96, "O 2p": 3, "the rest": 1}, "shares_of_the_highest_filled_state_percent": {"O 2p": 70, "U 5f": 23, "the rest": 7}, "shares_of_the_lowest_empty_state_percent": {"U 5f": 99}}, "ground_state": {"method": "r²SCAN", "program": "our DFT code", "energy_above_hull_meV_per_atom": 0, "magnetic_order": "none"}, "run_times": {"this_property": ["Our DFT code, r²SCAN single point with density of states (29 atoms, 60 k-points, 540-point k-mesh for the density of states): 97 s on 16 vCPUs (AMD EPYC)."]}}